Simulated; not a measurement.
{"formula": "RbUCl6", "space_group": "R-3m", "property": "magnetic ground state among collinear orders", "method": {"name": "r²SCAN+U (U = 1 eV on uranium)", "program": "dft", "known_error": "On oxides and halides of Ce and uranium we have tested it on only two measured magnets, which are too few to give its error."}, "notes": ["The moments are spins alone, and a site's is that within a sphere whose radius is about 0.4 of its atom's shortest bond.", "The values with spin–orbit coupling rest on a further run, with no atom moved and the spins started along c. All the others leave it out. A small change in an actinide's spin doesn't show that the coupling matters little.", "The moments on uranium are the spins alone, without the orbital moment, which opposes the spin and is usually as large or larger. The real moments on uranium, and their order, may be quite different, or they may vanish.", "In our tests on UO₂, CeO₂ and CeF₃, the gap in r²SCAN+U was about 1 to 3 eV too narrow (against the measured gaps in Chen and Kaltsoyannis, J. Phys. Chem. C 126, 11426, 2022; Lukens et al., Chemical Science, 2023; and Itoh et al., Journal of Luminescence, 2009).", "With spin–orbit coupling a gap in r²SCAN+U is usually too narrow, so it needn't be nearer the real one than the gap without."], "caution": "Some of these results are doubtful; see the notes after them.", "values": {"magnetic_order": "antiferromagnetic", "kind_of_order_is_decided_in_this_method": true, "net_moment_μB_per_formula_unit": 0.0, "site_moments_μB": {"U": [1.11, -1.11], "Cl": [0.04, -0.04]}, "with_spin_orbit": {"sizes_of_spin_moments_μB": {"U": 1.02}}, "without_it_on_the_same_k_points": {"sizes_of_spin_moments_μB": {"U": 1.11}}, "list_of_orders": [{"order": "the ground state's order (spins opposed in 2/3 of the U–U pairs at 6.48 Å)", "energy_meV_per_magnetic_atom": -0.6}, {"order": "spins opposed in 1/3 of the U–U pairs at 6.48 Å", "energy_meV_per_magnetic_atom": -0.5}, {"order": "spins opposed in all of the U–U pairs at 6.48 Å", "energy_meV_per_magnetic_atom": -0.1}, {"order": "parallel spins", "energy_meV_per_magnetic_atom": 0}]}, "structure": {"cell": {"a": 9.908, "c": 9.108}, "sites": [["Rb", "3a", 0, 0, 0], ["U", "3b", 0, 0, 0.5], ["Cl", "18h", 0.1192, 0.8808, 0.6639]], "relaxed_in": "r²SCAN+U (U = 1 eV on uranium)", "starting_structure": "a calculated one from the Alexandria database"}, "ground_state": {"method": "r²SCAN+U", "program": "dft", "energy_above_hull_meV_per_atom": 6}, "notes_on_the_results": {"notes": ["By their coarse meshes of k-points, the list's energies can be several meV off.", "The lowest orders that were compared lie within 1 meV per magnetic atom of each other, so in this method the crystal would order only below about 10 K, if at all, unless other pairs of spins couple more strongly.", "The crystal's relaxation began in space group C2/m with 8 atoms in the primitive cell, and ended within 0.03 Å of the higher symmetry of space group R-3m.", "The crystal lies 6 meV per atom above another structure of this formula, one from our own calculations in space group R-3.", "Spins are opposed in 2/3 of the U–U pairs at 6.48 Å and in 2/3 at 8.34 Å. The spins form alternating (110) layers, 5.0 Å apart. With its spins parallel, the net moment is 1.00 μB per formula unit, which counts the spin outside the spheres too.", "This is the lowest state found from nine collinear starts. The list's distances and energies, per U, are from rougher runs with fewer k-points, on the structure relaxed from parallel spins. With the two compared states relaxed and with the full k-points, this state lies 0.6 meV per U below parallel spins. The list leaves out the state without moments, which lies at +922.", "The electrons with a U may settle in several states, and this is the lowest that a search found in this cell."]}}